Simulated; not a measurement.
{"formula": "EuPdTeO6", "space_group": "P312", "property": "magnetic ground state among collinear orders", "method": {"name": "r²SCAN", "program": "our DFT code", "known_error": "On compounds whose moments are Eu's in our tests, it told rightly whether a magnet has a net moment or is an antiferromagnet in 40 of 65, gave a net moment to 25 of the 51 antiferromagnets, and gave moments to all 6 that have no magnetic order. Its competing phases and elements may have used any of our builds. Put on one zero, their energies agreed within 0.13 meV per atom in nine of ten, but about one magnetic run in fifty ended in another state."}, "notes": ["The moments are spins alone, and a site's is that within a sphere whose radius is about 0.4 of its atom's shortest bond.", "The values with spin–orbit coupling rest on a further run, with no atom moved and the spins started along c. All the others leave it out.", "The polarisation is averaged over about 0.1 eV.", "r²SCAN can make the volume of a compound of divalent Eu 5% too small. It also binds trivalent Eu too weakly, by about 0.6 eV for each Eu atom beyond its usual error, in our test against measurement.", "r²SCAN can give a metal moments that are too large, or that the real one lacks, and can choose the wrong order."], "caution": "Some of these results are doubtful; see the notes after them.", "structure": {"cell": {"a": 5.238, "c": 5.116}, "sites": [["Eu", "1a", 0, 0, 0], ["Pd", "1d", "1/3", "2/3", 0.5], ["Te", "1f", "2/3", "1/3", 0.5], ["O", "6l", 0.3734, 0.0169, 0.713]], "relaxed_in": "r²SCAN", "starting_structure": "a guess, made by putting other elements into another crystal's structure, and relaxing or resizing it with learned potentials"}, "values": {"magnetic_order": "ferromagnetic", "kind_of_order_is_decided_in_this_method": true, "net_moment_μB_per_formula_unit": 7.0, "magnetisation_T": 0.67, "site_moments_μB": {"Eu": 6.29, "Pd": 0.35, "O": [0.04, 0.0]}, "spin_polarisation_at_fermi_level_percent": 100, "whole_band_gap_of_the_insulating_spin_eV": 2.29, "with_spin_orbit": {"sizes_of_spin_moments_μB": {"Eu": 6.26, "Pd": 0.35}, "net_spin_moment_μB_per_formula_unit": 6.98}, "without_it_on_the_same_k_points": {"sizes_of_spin_moments_μB": {"Eu": 6.29, "Pd": 0.35}, "net_spin_moment_μB_per_formula_unit": 7.0}, "list_of_orders_from_another_structure_or_filling": [{"order": "parallel spins", "energy_meV_per_magnetic_atom": 0}, {"order": "spins opposed in none of the Pd–Pd pairs at 5.12 Å, all at 5.22 Å, half of the Eu–Pd pairs at 3.95 Å and none at 3.98 Å", "energy_meV_per_magnetic_atom": 13.2}, {"order": "spins opposed in all of the Pd–Pd pairs at 5.12 Å, half at 5.22 Å, 3/4 of the Eu–Pd pairs at 3.95 Å and none at 3.98 Å", "energy_meV_per_magnetic_atom": 13.3}]}, "ground_state": {"method": "r²SCAN", "program": "our DFT code", "energy_above_hull_meV_per_atom": 0}, "repeats": [{"of": "relaxation and ground state", "report": ["VASP relaxed EuPdTeO₆ again in r²SCAN, from our DFT code's structure but with its own starting spins, with VASP's own PAW files and energies of the elements. Our DFT code's values are in brackets.", "It has space group P312, with a = 5.237 Å (5.238 Å), c = 5.117 Å (5.116 Å), and no atom shifted by more than 0.005 Å within the cell.", "Formation energy: −1.592 eV per atom (−1.566).", "Volume: 13.50 Å³ per atom (13.51).", "Gap: 0.00 eV (0.00).", "Net moment: 0.00 μB per formula unit (7.00).", "Largest site moment: 6.29 μB (6.29).", "Magnetism: undecided, since the states that were compared may fill their orbitals differently. The results here are for the one that ends lowest, which is antiferromagnetic, with no net moment. Spins are parallel out to 5.12 Å, and opposed in 2/3 of the Eu–Eu pairs at 5.24 Å and in 2/3 at 7.32 Å. The spins form alternating (100) layers, 4.5 Å apart. The moments within atomic spheres, whose radii are about 0.4 of each atom's shortest bond and so grow with it, are Eu ±6.29; Pd ±0.33; O ±0.05 and 0.00 μB.", "This is the lowest state found from 16 collinear starts (one more did not converge). On one structure close to the final one, rougher runs with fewer k-points give the states these energies in meV per Eu, by the share of pairs that are opposed: parallel, 0; none of Pd–Pd at 5.13 Å, none at 5.21 Å, all at 5.24 Å and 2/3 of Eu–Pd at 3.96 Å, +15.0; this order (none of Pd–Pd at 5.13 Å, none at 5.21 Å, all at 5.24 Å and 1/3 of Eu–Pd at 3.96 Å), +17.2; all of Pd–Pd at 5.13 Å, all at 5.21 Å, half at 5.24 Å and half of Eu–Pd at 3.96 Å, +31. With each relaxed and with the full k-points, this state lies 26 meV per Eu below parallel spins. The list leaves out further states, from +37 up.", "The written symmetry leaves electrons in a partly filled degenerate level, so strains that split it were tried too, and led to this state. Parallel spins weren't found with it split alike, so the difference between the two isn't a coupling of spins alone, and isn't counted as one.", "That distortion strains the crystal by up to 1.0% and shifts atoms by up to 0.05 Å, which is averaged out in the structure above. Before that averaging, Eu has 6 O (2 at 2.39, 2 at 2.42 and 2 at 2.43 Å)."], "run_times": {"this_calculation": ["VASP, r²SCAN single point, 16 runs (spin-polarised, light settings): from 5.2 min (9 atoms, 4×4×4 k-mesh) to 1.8 h (9 atoms, 5×5×5 k-mesh) on 4 vCPUs, summing to 7.1 h.", "VASP, r²SCAN single point, 9 runs (spin-polarised): from 11 min (18 atoms, 90 k-points, light settings) to 5.4 h (18 atoms, 192 k-points) on 16 vCPUs, summing to 15 h.", "The learned potential PET-OMat, finite-difference Hessian to precondition DFT's relaxation, 4 runs: from 12 s to 15 s (both of those: 9 atoms) on 4 vCPUs, summing to 53 s.", "VASP, r²SCAN relaxation, 4 runs (spin-polarised): from 18 min (9 atoms, 6×6×6 k-mesh, 2 steps) to 5.6 h (18 atoms, 90 k-points, 21 steps) on 16 vCPUs, summing to 8.4 h.", "VASP, r²SCAN single point, unfinished (36 atoms, 48 k-points, spin-polarised, light settings): 6.0 h on 16 vCPUs (AMD EPYC).", "VASP, r²SCAN single point with band energies (18 atoms, 192 k-points, bands at 174 k-points, spin-polarised): 2.6 h on 32 vCPUs (AMD EPYC).", "Together these used 582 vCPU-hours."]}}], "notes_on_the_results": {"notes": ["By their coarse meshes of k-points, the list's energies can be several meV off.", "The runs in the list of orders had another structure, spin state or filling of the orbitals than the ground state, so their energies don't measure the coupling of its spins.", "Its Eu has a moment of about 6 μB, which marks it as trivalent, or nearly so. The real trivalent ion has no moment in its ground state, since its orbital moment, which is left out here, cancels its spin. r²SCAN also puts its one empty majority-spin 4f level at or just above the Fermi level, which closes any real gap or makes it far too narrow.", "This is the lowest state found from 16 collinear starts. The list's distances and energies, per Eu, are from rougher runs with fewer k-points, on one structure close to the final one. With the two compared states relaxed and with the full k-points, the best other state (spins opposed in all of the Pd–Pd pairs at 5.12 Å, all at 5.22 Å, half of Eu–Pd at 3.95 Å and half at 3.98 Å) lies 12.5 meV per Eu higher. The list leaves out further states, from +53 up.", "Parallel spins gain 46 meV per Eu on leaving the crystal's symmetry, under which the electrons share a degenerate level's orbitals equally. That comes from filling some of those orbitals rather than others, together with the distortion, and mostly from the filling if the atoms hardly move.", "A distortion to a lower symmetry strains the crystal by up to 0.8% and shifts atoms by up to 0.05 Å, which is averaged out in the structure that is given. Before that averaging, Eu has 6 O (2 at 2.39 and 4 at 2.42 Å).", "It is a half-metal, with its gap in the minority spin. r²SCAN puts europium's filled 4f states too high, which often closes a gap, and then makes its magnetic order and spin polarisation unreliable. In that functional the crystal's electrons nearly fill whole bands, so the real one may well be a semiconductor."]}}